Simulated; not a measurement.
{"formula": "Ce3AgSiS7", "space_group": "P6_3", "property": "effective masses", "method": {"name": "r²SCAN without spin–orbit coupling or phonons, as the bare bands' conductivity masses, averaged over each edge's carriers at 300 K", "program": "The DFT code and BoltzTraP2 26.3.1", "known_error": "Our tests don't cover masses that fail their checks, or that are from a gap under 0.1 eV."}, "notes": ["Carrier masses, by BoltzTraP2 on the DFT code's bands in r²SCAN without spin–orbit coupling, whose gap is 0.86 eV. They are averaged over the carriers in all of a band edge's valleys at 300 K, with one relaxation time. The figures in these notes are only a guide, and aren't given as values.", "Values are capped at 50 mₑ. A heavier mass is only rough, and the interpolation's noise can make it far too light.", "The remaining notes are on the crystal's structure and ground state.", "r²SCAN leaves the 4f electron of trivalent Ce at the Fermi level, which can make an insulator a metal. A partly filled 4f shell has several states in r²SCAN, and a calculation can end in one that is up to 0.1 eV per atom above the lowest.", "r²SCAN can choose the wrong magnetic order, or give one to a crystal that really has none."], "caution": "Some of these results are doubtful; see the notes after them.", "values": {"electron_mass_mₑ": null, "hole_mass_mₑ": null}, "structure": {"cell": {"a": 10.39, "c": 5.79}, "sites": [["Ag", "2a", 0, 0, 0], ["Ce", "6c", 0.1239, 0.3599, 0.4527], ["Si", "2b", "1/3", "2/3", 0.8638], ["S", "2b", "1/3", "2/3", 0.2274], ["S", "6c", 0.0894, 0.2655, 0.9676], ["S", "6c", 0.117, 0.5913, 0.7221]], "relaxed_in": "r²SCAN", "starting_structure": "a calculated one from the Materials Project"}, "ground_state": {"method": "r²SCAN", "program": "dft", "energy_above_hull_meV_per_atom": 0, "magnetic_order": "ferromagnetic", "kind_of_order_is_decided_in_this_method": false}, "notes_on_the_results": {"notes": ["Electrons, whose edge lies at K: 91 mₑ in the ab plane and 13.4 along c, with a harmonic mean of 31.1. Their band comes within 0.02 eV of that edge at Γ, where the gap counts as direct. Their density-of-states mass, that of one band with both spins which would hold as many carriers as all their valleys do, is 12.2 mₑ. At the edge's own wavevector, the next band of its spin lies 0.03 eV higher. Among the states within 0.1 eV of the edge, that vertical distance falls to zero. The other spin's edge lies about 0.35 eV higher.", "Holes, whose edge lies at Γ: 140 mₑ in the ab plane and 140 along c, with a harmonic mean of 140. Their density-of-states mass, that of one band with both spins which would hold as many carriers as all their valleys do, is 20.8 mₑ. Two bands of one spin meet at the edge. The other spin's edge lies about 1.13 eV lower.", "These masses aren't settled, since they fail our usual checks: the holes' interpolated slopes are too far from the calculated ones.", "The remaining notes are on the crystal's structure and ground state.", "The magnetic order is undecided, since the lowest states are too close to rank with confidence.", "Beside the open 4f shell of trivalent Ce, the gap in r²SCAN usually opens at the 4f levels, and one of this size was typically a third of HSE06's in our tests."]}, "run_times": {"this_property": ["r²SCAN single point with band energies, 5 runs (24 atoms, 112 k-points, spin-polarised): from 21 min (bands at 2 k-points) to 43 min (bands at 320 k-points) on 16 vCPUs (AMD EPYC), summing to 2.5 h.", "BoltzTraP2, band interpolation and Boltzmann transport (24 atoms, 26 bands, 36 irreducible k-points): 6 s on 4 vCPUs (Intel Xeon).", "Together these used 41 vCPU-hours."]}}